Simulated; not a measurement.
{"formula": "LaY3(BO3)4", "space_group": "R32", "property": "phonon spectrum", "method": {"name": "harmonic phonons by finite displacements in r²SCAN", "program": "Our DFT code for the forces and phonopy 4.13 for the interpolation, with our own scripts for the force constants and sums", "known_error": "In our tests of r²SCAN, 11 of 136 crystals with a measured structure had an imaginary mode, and in 7 crystals whose lowest mode was at 20i to 73i cm⁻¹, VASP's lay within 9 cm⁻¹ of it."}, "notes": ["The force constants are from frozen waves at 4 distinct wavevectors, on a superlattice that is at least 13 Å across.", "The LO–TO splitting is from Born charges and ε∞ found by perturbation theory in our DFT code with r²SCAN.", "The optical frequencies at Γ are without the shift of the longitudinal modes.", "The zone's boundary is listed only where a wave doubles the cell.", "The dispersion's lines are in the reciprocal axes of the conventional cell, and run from Γ up to the wave that doubles the primitive cell. A point with * is interpolated, which is least sure for the lowest branches, and can make a real mode imaginary. At ζ = 0 the longitudinal modes have their shift for that direction. A mode with * that lies below the lowest calculated one may be the interpolation's own error.", "A negative frequency is an imaginary one.", "Wavevectors q are in the reciprocal axes of the conventional cell. After ≡ comes the shortest equivalent one.", "The remaining notes are on the crystal's structure and ground state.", "The gap in r²SCAN is typically 20 to 30% too narrow, by our tests."], "caution": "Some of these results are doubtful; see the notes after them.", "values": {"has_imaginary_modes": true, "most_imaginary_frequency_cm-1": -61, "most_imaginary_at": "q = (0, 1/2, 1) ≡ (1/2, 1/2, 0)", "highest_frequency_cm-1": 1392, "optical_frequencies_at_gamma_cm-1": [-41, 25, 25, 106, 106, 112, 126, 126, 136, 136, 161, 176, 176, 179, 191, 191, 206, 206, 247, 250, 254, 254, 297, 297, 313, 332, 341, 341, 347, 347, 387, 387, 410, 575, 575, 614, 616, 621, 621, 644, 644, 721, 740, 740, 742, 952, 953, 953, 975, 1237, 1237, 1248, 1255, 1255, 1265, 1276, 1276], "highest_longitudinal_frequency_at_gamma_cm-1": 1392, "frequencies_at_zone_boundary_cm-1": {"q = (0, 1/2, 1) ≡ (1/2, 1/2, 0)": [-61, 22, 79, 86, 101, 113, 114, 125, 131, 144, 150, 152, 172, 179, 187, 199, 206, 206, 213, 218, 236, 239, 251, 274, 275, 290, 317, 323, 329, 336, 348, 348, 358, 376, 406, 434, 576, 579, 586, 605, 618, 618, 630, 636, 724, 737, 747, 751, 952, 953, 956, 974, 1235, 1238, 1244, 1246, 1267, 1286, 1304, 1389], "q = (1/2, 0, 1/2)": [25, 25, 68, 79, 83, 90, 102, 123, 125, 127, 151, 152, 163, 173, 175, 179, 189, 193, 207, 214, 227, 232, 248, 265, 270, 292, 305, 332, 332, 338, 344, 348, 348, 401, 413, 414, 572, 583, 598, 617, 617, 620, 636, 643, 735, 739, 743, 748, 951, 954, 955, 974, 1241, 1242, 1248, 1259, 1263, 1271, 1299, 1334], "q = (0, 0, 3/2) ≡ (0, 1, 1/2)": [62, 62, 83, 96, 98, 98, 110, 110, 135, 135, 138, 177, 177, 186, 202, 207, 207, 214, 214, 240, 240, 243, 262, 278, 297, 297, 325, 332, 332, 332, 340, 349, 349, 406, 406, 429, 572, 572, 575, 608, 608, 618, 623, 623, 731, 731, 740, 754, 949, 957, 957, 974, 1233, 1233, 1236, 1246, 1246, 1316, 1359, 1359]}, "dispersion_cm-1": {"(ζ, 0, 0)": {"ζ = 0": [-41, 0, 0, 0, 25, 32, 106, 106, 112, 126, 126, 136, 138, 161, 176, 178, 179, 191, 205, 206, 226, 247, 250, 254, 262, 297, 305, 313, 332, 341, 343, 347, 382, 387, 410, 435, 575, 576, 614, 616, 621, 621, 644, 650, 721, 740, 740, 742, 952, 953, 953, 975, 1237, 1248, 1255, 1255, 1265, 1271, 1276, 1392], "ζ = 3/4*": [-65, 59, 79, 86, 92, 105, 109, 123, 141, 150, 156, 165, 172, 180, 186, 187, 193, 211, 213, 227, 229, 239, 249, 264, 284, 292, 306, 327, 330, 338, 345, 349, 358, 379, 411, 433, 568, 580, 584, 608, 617, 623, 629, 637, 724, 738, 741, 757, 950, 953, 957, 974, 1234, 1239, 1243, 1247, 1254, 1302, 1306, 1382], "ζ = 1*": [-73, 77, 82, 95, 98, 98, 99, 130, 144, 149, 154, 169, 181, 185, 188, 189, 193, 206, 217, 225, 234, 245, 250, 258, 287, 297, 300, 328, 333, 340, 344, 349, 360, 367, 426, 428, 565, 579, 580, 607, 616, 624, 628, 636, 725, 738, 739, 761, 950, 955, 957, 974, 1232, 1237, 1243, 1247, 1249, 1308, 1313, 1377], "ζ = 3/2": [-61, 22, 79, 86, 101, 113, 114, 125, 131, 144, 150, 152, 172, 179, 187, 199, 206, 206, 213, 218, 236, 239, 251, 274, 275, 290, 317, 323, 329, 336, 348, 348, 358, 376, 406, 434, 576, 579, 586, 605, 618, 618, 630, 636, 724, 737, 747, 751, 952, 953, 956, 974, 1235, 1238, 1244, 1246, 1267, 1286, 1304, 1389]}, "(ζ, ζ, 0)": {"ζ = 0": [-41, 0, 0, 0, 25, 32, 106, 106, 112, 126, 126, 136, 138, 161, 176, 178, 179, 191, 205, 206, 226, 247, 250, 254, 262, 297, 305, 313, 332, 341, 343, 347, 382, 387, 410, 435, 575, 576, 614, 616, 621, 621, 644, 650, 721, 740, 740, 742, 952, 953, 953, 975, 1237, 1248, 1255, 1255, 1265, 1271, 1276, 1392], "ζ = 1/3*": [-55, 32, 60, 83, 87, 100, 121, 128, 132, 143, 146, 156, 159, 167, 183, 184, 202, 205, 213, 220, 227, 243, 248, 266, 268, 295, 311, 321, 326, 335, 345, 352, 363, 392, 398, 431, 576, 579, 593, 610, 618, 619, 633, 639, 723, 738, 745, 749, 951, 952, 957, 974, 1236, 1240, 1247, 1247, 1266, 1285, 1296, 1389], "ζ = 1/2": [-61, 22, 79, 86, 101, 113, 114, 125, 131, 144, 150, 152, 172, 179, 187, 199, 206, 206, 213, 218, 236, 239, 251, 274, 275, 290, 317, 323, 329, 336, 348, 348, 358, 376, 406, 434, 576, 579, 586, 605, 618, 618, 630, 636, 724, 737, 747, 751, 952, 953, 956, 974, 1235, 1238, 1244, 1246, 1267, 1286, 1304, 1389]}, "(0, 0, ζ)": {"ζ = 0": [-35, 0, 0, 0, 25, 25, 106, 106, 122, 126, 136, 136, 137, 161, 176, 176, 181, 191, 191, 206, 206, 250, 254, 254, 274, 297, 297, 320, 341, 341, 347, 347, 387, 387, 410, 432, 575, 575, 614, 616, 621, 621, 644, 644, 740, 740, 740, 778, 952, 953, 953, 975, 1237, 1237, 1248, 1255, 1255, 1265, 1276, 1276], "ζ = 3/4*": [-54, 67, 78, 86, 93, 94, 105, 128, 139, 148, 151, 158, 175, 175, 179, 180, 188, 199, 203, 221, 226, 233, 235, 262, 290, 294, 300, 329, 333, 335, 342, 348, 352, 382, 423, 425, 566, 580, 588, 610, 619, 627, 634, 644, 727, 739, 740, 767, 950, 954, 956, 974, 1228, 1242, 1248, 1249, 1251, 1289, 1292, 1359], "ζ = 1*": [-73, 77, 82, 95, 98, 98, 99, 130, 144, 149, 154, 169, 181, 185, 188, 189, 193, 206, 217, 225, 234, 245, 250, 258, 287, 297, 300, 328, 333, 340, 344, 349, 360, 367, 426, 428, 565, 579, 580, 607, 616, 624, 628, 636, 725, 738, 739, 761, 950, 955, 957, 974, 1232, 1237, 1243, 1247, 1249, 1308, 1313, 1377], "ζ = 3/2": [62, 62, 83, 96, 98, 98, 110, 110, 135, 135, 138, 177, 177, 186, 202, 207, 207, 214, 214, 240, 240, 243, 262, 278, 297, 297, 325, 332, 332, 332, 340, 349, 349, 406, 406, 429, 572, 572, 575, 608, 608, 618, 623, 623, 731, 731, 740, 754, 949, 957, 957, 974, 1233, 1233, 1236, 1246, 1246, 1316, 1359, 1359]}}, "density_of_states": {"bin_width_cm-1": 100, "percent_of_modes": [8, 19, 15, 13, 3, 5, 9, 7, 0, 7, 0, 0, 11, 3], "percent_imaginary": 1.1}, "mean_frequency_cm-1": null, "zero_point_energy_meV_per_atom": null, "vibrational_entropy_J_per_K_mol_atoms": null, "isochoric_heat_capacity_J_per_K_mol_atoms": null}, "structure": {"cell": {"a": 10.147, "c": 8.536}, "sites": [["La", "3a", 0, 0, 0], ["Y", "9d", 0.5375, 0, 0], ["B", "3b", 0, 0, 0.5], ["B", "9e", 0.4609, 0, 0.5], ["O", "9e", 0.5962, 0, 0.5], ["O", "9e", 0.8646, 0, 0.5], ["O", "18f", 0.0061, 0.2018, 0.1731]], "relaxed_in": "r²SCAN", "starting_structure": "a calculated one from the Alexandria database"}, "ground_state": {"method": "r²SCAN", "program": "our DFT code", "energy_above_hull_meV_per_atom": 45, "magnetic_order": "none"}, "notes_on_the_results": {"notes": ["There are imaginary modes at 2 of the 4 wavevectors that were calculated. The lowest calculated mode is 61i cm⁻¹ at q = (0, 1/2, 1) ≡ (1/2, 1/2, 0). It has 79% of its kinetic energy on O and 14% on Y. O moves furthest. So the crystal would distort at 0 K, unless zero-point motion prevents it. Heat can make such a structure stable, which harmonic phonons can't show.", "The sums over the modes don't count as values, since they need every mode to be real. With every imaginary mode, which is 1.1% of all, taken as a real one of the same size, the sums over the zone give a mean frequency of 495 cm⁻¹, a zero-point energy of 92.1 meV per atom, and at 298 K an entropy of 18.5 and a heat capacity of 16.4 J/(K·mol of atoms). The lowest gap in the spectrum runs from 435 to 565 cm⁻¹."]}, "run_times": {"this_property": ["Our DFT code, r²SCAN single point (20 atoms, 4×4×4 k-mesh): 12 s on 4 vCPUs (AMD EPYC).", "Our DFT code, r²SCAN single point, 101 runs: from 7 s (20 atoms, 4×4×4 k-mesh) to 22 s (40 atoms, 32 k-points) on 16 vCPUs (AMD EPYC), summing to 26 min.", "Our DFT code, r²SCAN DFPT permittivity and Born charges with their ground state (20 atoms, 54 k-points, further k-points of its own for the field's response): 10 s on 16 vCPUs (AMD EPYC).", "phonopy, phonon spectrum and thermal properties from given force constants (20 atoms): 4 s on 4 vCPUs (AMD EPYC).", "phonopy, phonon density of states from given force constants (20 atoms): 2 s on 4 vCPUs (AMD EPYC).", "phonopy, phonon dispersion from given force constants (20 atoms): 2 s on 4 vCPUs (AMD EPYC).", "Together these used 7.0 vCPU-hours."]}}